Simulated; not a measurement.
{"formula": "Fe3PdN", "space_group": "Pm-3m", "property": "surface energy and work function", "of": {"face": "(1 1 1)", "terminations": ["N, with Fe3Pd at 1.11 Å beneath it as cut", "Fe3Pd, with N at 1.11 Å beneath it as cut"]}, "method": {"name": "r²SCAN on a slab", "program": "dft", "known_error": "In our r²SCAN tests on four faces of Fe and Ni, work functions were 0.25 to 1.0 eV too low, and Fe's mean surface energy matched measurement; other magnets' are untested."}, "notes": ["The slab was started in the crystal's magnetic order, and no other was tried at the face.", "The surface stress is rough: in our test on one face of a metal, it went from 0.8 to 1.9 N/m with the mesh and the thickness.", "The moments are sizes, for each element's outermost atoms, however deep those lie. Each is within a sphere whose radius is about 0.4 of its atom's shortest bond, so a change in that bond at the face changes the value by that alone.", "The cut breaks 23.4 Fe–Fe (2.72 Å), 23.4 Fe–Pd (2.72 Å) and 11.7 Fe–N (1.92 Å) bonds per nm², for the two new faces together.", "The slab's two sides differ, so its energy and stress are their means, and any pair of numbers is in the order of the terminations.", "The slab is bare and stoichiometric. A learned potential (PET-OMat) chose its cut and starting positions, from which r²SCAN relaxed it, with its middle held. A reconstruction may have been missed, and no other thickness was tried.", "The remaining notes are on the crystal's structure and ground state.", "r²SCAN can give a metal moments that are too large, or that the real one lacks, and can choose the wrong order."], "values": {"mean_surface_energy_J_per_m2": 1.98, "work_function_eV": [5.68, 4.72], "mean_tensile_surface_stress_averaged_over_directions_N_per_m": 1.9, "outer_atoms_move_out_from_slab_middle_A": [{"N": -0.07}, {"Pd": -0.09, "Fe": -0.07}], "moment_within_spheres_of_topmost_atoms_μB": [{"Fe": 2.76, "Pd": 0.39}, {"Fe": 2.91, "Pd": 0.4}], "their_moment_within_spheres_in_the_crystal_μB": [{"Fe": 2.7, "Pd": 0.37}, {"Fe": 2.7, "Pd": 0.37}]}, "structure": {"cell": {"a": 3.846}, "sites": [["Fe", "3c", 0, 0.5, 0.5], ["Pd", "1a", 0, 0, 0], ["N", "1b", 0.5, 0.5, 0.5]], "relaxed_in": "r²SCAN", "starting_structure": "a calculated one from the Materials Project", "slab": {"atoms": 25, "thickness_A": 11.1, "surface_cell": {"a": 5.44, "b": 5.44, "gamma": 60.0}}}, "ground_state": {"method": "r²SCAN", "program": "dft", "energy_above_hull_meV_per_atom": 0, "magnetic_order": "ferromagnetic"}, "notes_on_the_results": {"notes": ["Another cut of this face gives 1.97 J/m²."]}, "run_times": {"this_property": ["The learned potential PET-OMat, first guess at the structure, which DFT may not use (5 atoms): 10 s on 4 vCPUs (Intel Xeon).", "The learned potential PET-OMat, screening and relaxations of candidate slabs, 3 runs (at most 96 atoms): from 28 s (1 face) to 1.9 min (7 faces) on 16 vCPUs, summing to 2.9 min.", "r²SCAN relaxation in a fixed cell, 6 runs (spin-polarised, cell with vacuum): from 29 s (15 atoms, 100 k-points, 5 steps) to 2.9 min (50 atoms, 28 k-points, 7 steps) on 16 vCPUs (AMD EPYC), summing to 9.6 min.", "r²SCAN single point, 9 runs (spin-polarised): from 27 s (15 atoms, 225 k-points, cell with vacuum) to 2.6 min (40 atoms, 80 k-points, cell with vacuum) on 16 vCPUs (AMD EPYC), summing to 11 min.", "r²SCAN single point, 3 runs (5 atoms, spin-polarised): from 26 s (3,825 k-points) to 78 s (3,600 k-points) on 4 vCPUs (AMD EPYC), summing to 2.3 min.", "Together these used 6.5 vCPU-hours.", "These runs were for 6 cuts of its faces together."]}}